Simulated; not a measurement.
{"formula": "CsYP4O12", "space_group": "P2_1/c", "property": "band gap under pressure", "method": {"name": "r²SCAN, from cells of slightly less and more volume with the shape and atoms relaxed, at 0 K", "program": "dft", "known_error": "In our tests of r²SCAN on nine mostly stiff crystals without moments, the gap's dE/d ln V was on average 1.0 eV from the measured one and its dE/dP 7 meV per GPa, though a soft crystal's error per GPa can be many times that."}, "notes": ["The remaining notes are on the crystal's structure and ground state.", "The gap in r²SCAN is typically 20 to 30% too narrow, by our tests."], "values": {"gap_slope_with_pressure_meV_per_GPa": 76.8, "gap_slope_with_log_volume_eV": -4.75, "least_direct_gap_slope_with_log_volume_eV": -4.82, "hydrostatic_bulk_modulus_GPa": 61.8}, "structure": {"cell": {"a": 10.281, "b": 8.885, "c": 12.868, "beta": 123.54}, "sites": [["Cs", "4e", 0.2196, 0.064, 0.0407], ["Y", "4e", 0.3163, 0.7267, 0.819], ["P", "4e", 0.0307, 0.0271, 0.2869], ["P", "4e", 0.1995, 0.6096, 0.0271], ["P", "4e", 0.329, 0.1732, 0.3697], ["P", "4e", 0.3895, 0.0913, 0.743], ["O", "4e", 0.0414, 0.5455, 0.9063], ["O", "4e", 0.0788, 0.5841, 0.7273], ["O", "4e", 0.1263, 0.5959, 0.2935], ["O", "4e", 0.1601, 0.1583, 0.3494], ["O", "4e", 0.1627, 0.7118, 0.0993], ["O", "4e", 0.2696, 0.0473, 0.6], ["O", "4e", 0.2818, 0.2073, 0.7597], ["O", "4e", 0.2974, 0.6693, 0.9843], ["O", "4e", 0.3735, 0.0299, 0.3377], ["O", "4e", 0.4235, 0.5424, 0.3237], ["O", "4e", 0.4326, 0.2449, 0.4934], ["O", "4e", 0.4782, 0.6765, 0.7444]], "relaxed_in": "r²SCAN", "starting_structure": "a calculated one from the Materials Project"}, "ground_state": {"method": "r²SCAN", "program": "dft", "energy_above_hull_meV_per_atom": 0, "band_gap_eV": 6.5, "magnetic_order": "none"}, "notes_on_the_results": {"notes": ["With 2% less and more volume (steps of 0.02 in ln V), and the shape and atoms relaxed, the pressure changes by +1.30 and −1.17 GPa, which is a bulk modulus of 61.8 GPa. Each 1% of volume changes a by 0.45%, b by 0.30% and c by 0.18%, and the angles too.", "The r²SCAN gap changes by +96 meV when squeezed and by −94 meV when stretched, so dE/d ln V is −4.75 eV and dE/dP is 76.8 meV per GPa.", "The least direct gap changes by +98 meV when squeezed and by −95 meV when stretched, so its dE/d ln V is −4.82 eV and its dE/dP is 78.0 meV per GPa."]}, "run_times": {"this_property": ["r²SCAN relaxation in a fixed cell, 7 runs (72 atoms, 48 k-points): from 33 s (4 steps) to 2.0 min (7 steps) on 16 vCPUs, summing to 10 min.", "r²SCAN single point with band energies, 3 runs (72 atoms, bands at 36 k-points): from 21 s to 23 s (both of those: 18 k-points) on 16 vCPUs (AMD EPYC), summing to 65 s.", "Together these used 3.0 vCPU-hours."]}}